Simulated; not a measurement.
{"formula": "Sr3Pt7Zn2", "space_group": "R-3m", "property": "Bader charges", "method": {"name": "r²SCAN, with Bader's analysis of the density", "program": "our DFT code", "known_error": "In our tests on over 100 crystals, our DFT code's and VASP's mean charges of an element differed by 0.01 e in the median, and by about 0.3 e at most, in perchlorates, where our DFT code's match a calculation with all the electrons."}, "notes": ["Sites are numbered by element in the order of the structure's list, and are given only where an element's atoms differ by 0.05 e or more.", "A Bader charge is not an oxidation state: in a salt it's usually smaller, and in an alloy it also counts how the atoms share the space.", "Our own script averages the atoms' charges, and gives any maximum of the density on a bond between two like atoms of a non-metal or metalloid to those atoms.", "Electrons between the atoms, as in an electride, count as an atom's unless the density has a maximum there.", "The values leave out spin–orbit coupling."], "structure": {"cell": {"a": 5.563, "c": 25.611}, "sites": [["Sr", "3a", 0, 0, 0], ["Sr", "6c", 0, 0, 0.1409], ["Pt", "3b", 0, 0, 0.5], ["Pt", "18h", 0.1661, 0.8339, 0.2546], ["Zn", "6c", 0, 0, 0.3335]], "relaxed_in": "r²SCAN", "starting_structure": "a calculated one from the Alexandria database"}, "values": {"mean_charges_e": {"Sr": 1.41, "Pt": -0.74, "Zn": 0.47}, "charges_of_unlike_sites_e": {"Sr1": 1.44, "Sr2": 1.39, "Pt1": -0.65, "Pt2": -0.75}, "mean_basin_volumes_Å3": {"Sr": 17.1, "Pt": 21.9, "Zn": 12.1}}, "ground_state": {"method": "r²SCAN", "program": "our DFT code", "energy_above_hull_meV_per_atom": 6, "magnetic_order": "none"}, "run_times": {"this_property": ["Our DFT code, r²SCAN single point with Bader charges (12 atoms, 392 k-points): 35 s on 4 vCPUs (AMD EPYC)."]}}